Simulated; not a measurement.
{"formula": "Al4SbAs3", "space_group": "P-43m", "property": "Pockels effect", "method": {"name": "r²SCAN perturbation theory for χ⁽²⁾, the Raman tensors and the Born charges, and r²SCAN+rVV10 finite displacements for the vibrations at Γ, in a clamped cell at 0 K and at low optical frequency", "program": "The DFT code for χ⁽²⁾, the Raman tensors and the refractive indices for the vibrations, the Born charges and the clamped permittivity for the crystal's structure, with our own scripts for combining those by Veithen, Gonze and Ghosez's formula", "known_error": "In our tests on three crystals whose gaps in r²SCAN are under 1.5 eV, CdSe's r was 0.9 times the measured one, GaAs's 1.4 times, and CuCl's had the wrong sign."}, "notes": ["r is in Voigt's notation, with x, y and z along a, b and c. Symmetry gives the entries that aren't listed, and all change sign in the inverted crystal.", "Each largest value is over all polarisations of the light and directions of the field. The field's sense, which isn't given, is the one that makes r positive, and its parts' signs follow that.", "A field E changes the refractive index n by −n³rE/2.", "A direction in square brackets is a lattice vector's.", "The values leave out spin–orbit coupling.", "The remaining notes are on the crystal's structure and ground state.", "Without spin–orbit coupling, a narrow gap in r²SCAN+rVV10 of a compound of Sb, Te, Hg or Tl can be too wide as well as too narrow.", "With spin–orbit coupling a gap in r²SCAN+rVV10 is usually too narrow, so it needn't be nearer the real one than the gap without."], "structure": {"cell": {"a": 5.79}, "sites": [["Al", "4e", 0.2591, 0.2591, 0.2591], ["Sb", "1a", 0, 0, 0], ["As", "3c", 0, 0.5, 0.5]], "relaxed_in": "r²SCAN+rVV10", "starting_structure": "an ordered model of a disordered alloy, made by putting other elements into a structure from the Materials Project or the Crystallography Open Database and relaxing it with the learned potential PET-OMat"}, "values": {"largest_r_pm_per_V": 1.14, "largest_n3r_pm_per_V": 30.2, "largest_n3r_over_the_permittivity_along_the_field_pm_per_V": 2.83, "of_the_largest_r": {"light_polarised": "along [111]", "field": "along [111]", "electrons_part_pm_per_V": 1.95, "ions_part_pm_per_V": -0.8, "clamped_permittivity_along_the_field": 10.7, "vibrations_that_give_most": [{"frequency_cm-1": 347, "part_pm_per_V": -0.73, "kinetic_energy": "77% on Al and 17% on As"}]}, "r_pm_per_V": {"r41": 0.99}, "electrons_parts_pm_per_V": {"r41": 1.68}, "ions_parts_pm_per_V": {"r41": -0.69}, "refractive_index": 2.976}, "ground_state": {"method": "r²SCAN+rVV10", "program": "dft", "energy_above_hull_meV_per_atom": 30, "magnetic_order": "none"}, "notes_on_the_results": {"notes": ["The electrons' response keeps r²SCAN's own gap, which is about 1.1 eV on its k-mesh, though a mesh can miss the band edges. The cell is clamped, as above its acoustic resonances, so the part that a piezoelectric strain adds is left out.", "The product n³r is largest for about the same light and field as r.", "The ratio of n³r to the clamped permittivity along the field is largest for about the same light and field as r.", "The structure was relaxed with older ones. The vibrations and the Born charges have the older ones too."]}, "run_times": {"this_property": ["r²SCAN+rVV10 finite-difference Γ-point phonons with their ground state (8 atoms, 108 k-points): 20 s on 16 vCPUs (AMD EPYC).", "r²SCAN DFPT permittivity and Born charges with their ground state (8 atoms, 108 k-points, 500-point k-mesh for the density and further k-points of its own for the field's response): 38 s on 4 vCPUs (AMD EPYC).", "r²SCAN DFPT Raman tensors and χ⁽²⁾ with their ground state (8 atoms, 4×4×4 k-mesh, further k-points of its own for the field's response): 2.1 min on 16 vCPUs (Intel Xeon).", "Together these used 41 vCPU-minutes."]}}